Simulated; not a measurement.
{"formula": "Pb2CdTeO6", "space_group": "C2/c", "property": "elastic stiffness", "method": {"name": "r²SCAN, from the stresses under strains of about 1% with the atoms relaxed, at 0 K", "program": "dft", "known_error": "In our tests of r²SCAN on semiconductors and insulators without moments, the bulk modulus was typically 6% from the measured one (167 crystals), and the shear modulus 4%, mostly too high (57)."}, "notes": ["The constants are the independent ones, in Voigt's notation, with x along a and y in the plane of a and b.", "The first three moduli are a polycrystal's, as Hill's means of Reuss's and Voigt's bounds, and they give the sound speeds and the Debye temperature. The hydrostatic bulk modulus is a single crystal's, in the limit of zero pressure. The minimum conductivity is Cahill's estimate of what vibrations alone would carry in the same solid fully disordered, at high temperature, and isn't the crystal's.", "An elastically stable crystal can still have unstable vibrations.", "The values leave out spin–orbit coupling.", "The remaining notes are on the crystal's structure and ground state.", "The gap of an oxide of Zn, Cd, In or tetravalent Sn in r²SCAN is often half the real one."], "structure": {"cell": {"a": 10.112, "b": 5.728, "c": 10.21, "beta": 107.28}, "sites": [["Pb", "8f", 0.1294, 0.2304, 0.6219], ["Cd", "4e", 0, 0.2552, 0.25], ["Te", "4c", 0.25, 0.25, 0], ["O", "8f", 0.0992, 0.1992, 0.0785], ["O", "8f", 0.1553, 0.05, 0.8493], ["O", "8f", 0.1642, 0.4733, 0.3998]], "relaxed_in": "r²SCAN", "starting_structure": "a calculated one from the Open Quantum Materials Database"}, "values": {"bulk_modulus_GPa": 113, "shear_modulus_GPa": 37.8, "young_modulus_GPa": 102, "poisson_ratio": 0.35, "elastically_stable": true, "elastic_constants_GPa": {"C11": 155, "C12": 74.0, "C13": 104, "C22": 155, "C23": 85.9, "C33": 189, "C44": 41.4, "C55": 31.6, "C66": 40.5, "C15": 2.1, "C25": -0.4, "C35": 2.6, "C46": -7.1}, "density_g_per_cm3": 8.83, "hydrostatic_bulk_modulus_GPa": 111, "bulk_modulus_bounds_GPa": [111, 114], "shear_modulus_bounds_GPa": [37.1, 38.4], "universal_anisotropy_index": 0.2, "bulk_over_shear_modulus": 2.98, "young_moduli_along_x_y_z_GPa": [91.5, 109, 108], "linear_compressibilities_along_x_y_z_per_TPa": [3.55, 3.86, 1.58], "longitudinal_sound_speed_km_per_s": 4.3, "transverse_sound_speed_km_per_s": 2.07, "mean_sound_speed_km_per_s": 2.33, "debye_temperature_K": 286, "minimum_lattice_thermal_conductivity_W_per_m_K": 0.8}, "measured": ["Measured on CdPb2TeO6 (monoclinic): density 8.932 g/cm³ (calculated from X-ray cell)."], "ground_state": {"method": "r²SCAN", "program": "dft", "energy_above_hull_meV_per_atom": 5, "magnetic_order": "none"}, "run_times": {"this_property": ["r²SCAN relaxation in a fixed cell for the elastic constants, 2 runs (20 atoms, 64 k-points): 21 s (3 steps) and 61 s (6 steps) on 4 vCPUs.", "r²SCAN relaxation in a fixed cell for the elastic constants, 5 runs (20 atoms, 64 k-points): from 10 s (5 steps) to 29 s (6 steps) on 16 vCPUs, summing to 95 s.", "r²SCAN relaxation in a fixed cell for the elastic constants, 2 runs (20 atoms, 64 k-points, 6 steps): 4 s each on one H100 GPU.", "Together these used 31 vCPU-minutes and 8 s of an H100."]}}